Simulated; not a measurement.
{"material": "amorphous BaO on 4H-SiC", "family": "amorphous insulators on GaN and silicon carbide", "design": {"channel": "4H-SiC", "host": "Ba", "guest": null, "share": 0.5, "nitrogen": 0}, "what": "one cell of amorphous BaO", "formula": "Ba44O44", "method": "Quenched from the melt with the learned potential PET-MAD, which also gave the vibrations, and relaxed with its cell in r²SCAN (our DFT code). The gap with vibrations is from one snapshot, so its difference from the gap at rest is noisy. A gap is at Γ. It passes over one filled level for every 20 anions, and up to as many empty ones that are spread over fewer than ten atoms. Our DFT code is version 0.2.0, and VASP is version 6.6.1, in our patched build r10. PET-MAD gives forces in two ways, as the gradient of its energy and by a quicker direct prediction, which needn't agree with it. This cell was quenched with the gradient, and the glasses in the method's own check against measurements with the direct forces. The optical permittivity is from r²SCAN in VASP.", "check_against_measurements": {"summary": "Barriers for holes were compared with 18 photoemission values from three groups, mostly of simple oxides on GaN. A change of insulator within one group's values was 0.63 eV off, against 1.03 eV for predicting no change, but among the metal oxides alone it was hardly better than predicting no change. Barriers for electrons failed the same check (1.6 eV off, no better than no change), and oxynitrides, the interface's own dipole and the other properties are unchecked.", "properties": {"barrier for holes": {"bar": "missed, with an error in a change of 0.63 eV, where 0.5 was allowed and predicting no change gives 1.03", "least_change_taken_as_resolved": "0.65 eV"}}, "failed": {"barrier for electrons": "an error in a change of 1.63 eV, against a bar of 0.50 and 1.60 for predicting no change"}}, "known_limit": "Against 12 measured cases on GaN and SiC, ten of this method's conduction edges were within about 0.8 eV, as often high as low. MgO's was about 3 eV too low, and that of an oxide of Al and Ti 1.5 eV too high. So a change in the barrier for electrons between insulators was no better than predicting none.", "caveats": ["By our own rule, a cell is partly crystallised if its cations' strongest Bragg peak is over half a perfect crystal's. Glassy ones have 0.15 to 0.4 of it, and some lie between.", "The hybrid's gaps of these glasses can miss those of real films by about 2 eV either way. Silica's is 9.9 eV against a measured 8.9 (Afanas'ev and Stesmans, 2000), and MgO's barriers on GaN are 2.3 eV for holes and 0.1 for electrons, against a measured 1.2 and 2.8 (Supardan and colleagues, 2019)."], "quench_ps": 14.1, "partly_crystallised": false, "density_g_cm3": 5.07, "optical_permittivity_zz": 3.668, "gap_ev": {"r2scan": 1.937, "hse06": 2.733, "dielectric_dependent_pbe0": 3.608, "dielectric_dependent_pbe0_with_vibrations": 3.59}, "cations": {"Ba": {"anions_around": 4.545, "median_bond_angstrom": 2.623}}, "largest_force_left_ev_angstrom": 0.031, "structure_from_learned_potential": {"lattice_angstrom": [[13.024, 0.0, 0.0], [0.0, 13.024, 0.0], [0.0, 0.0, 13.024]], "sites_fractional": [["Ba", 0.8148, 0.5197, 0.3581], ["Ba", 0.6603, 0.182, 0.3032], ["Ba", 0.7543, 0.6929, 0.1323], ["O", 0.5271, 0.6814, 0.7554], ["Ba", 0.6802, 0.1308, 0.5577], ["Ba", 0.331, 0.7707, 0.1506], ["O", 0.2995, 0.284, 0.1418], ["O", 0.821, 0.3393, 0.9581], ["Ba", 0.5485, 0.7162, 0.3256], ["Ba", 0.1753, 0.4416, 0.711], ["Ba", 0.2424, 0.7162, 0.5037], ["Ba", 0.3278, 0.9922, 0.986], ["O", 0.546, 0.1724, 0.7164], ["O", 0.1894, 0.9597, 0.1295], ["Ba", 0.938, 0.1768, 0.338], ["Ba", 0.8067, 0.8971, 0.32], ["O", 0.3234, 0.3818, 0.4327], ["Ba", 0.7916, 0.1557, 0.0433], ["O", 0.1371, 0.5639, 0.5707], ["O", 0.6101, 0.442, 0.684], ["O", 0.765, 0.0428, 0.1982], ["Ba", 0.5648, 0.0092, 0.8274], ["Ba", 0.9942, 0.9223, 0.512], ["Ba", 0.5532, 0.7316, 0.9475], ["O", 0.9608, 0.1903, 0.1373], ["Ba", 0.4008, 0.0919, 0.6146], ["Ba", 0.6762, 0.4399, 0.0364], ["O", 0.5194, 0.9306, 0.5982], ["O", 0.6068, 0.9008, 0.3253], ["Ba", 0.4694, 0.3489, 0.5544], ["O", 0.9952, 0.512, 0.2938], ["Ba", 0.9405, 0.3871, 0.1436], ["Ba", 0.7, 0.6104, 0.7329], ["O", 0.1892, 0.8004, 0.6845], ["Ba", 0.8863, 0.3314, 0.5918], ["O", 0.7975, 0.9724, 0.5172], ["O", 0.2653, 0.0845, 0.442], ["Ba", 0.3558, 0.2232, 0.8396], ["O", 0.7839, 0.513, 0.1759], ["O", 0.0683, 0.3843, 0.0008], ["O", 0.356, 0.8047, 0.3482], ["O", 0.3142, 0.2921, 0.6734], ["Ba", 0.0502, 0.6873, 0.2371], ["Ba", 0.1356, 0.9772, 0.803], ["O", 0.7331, 0.6127, 0.9243], ["O", 0.8045, 0.1956, 0.7039], ["Ba", 0.3418, 0.2331, 0.3328], ["Ba", 0.6873, 0.8279, 0.5595], ["Ba", 0.9356, 0.5037, 0.8983], ["O", 0.4968, 0.369, 0.9231], ["Ba", 0.8664, 0.0174, 0.7267], ["Ba", 0.6058, 0.9489, 0.123], ["O", 0.6614, 0.2673, 0.1366], ["O", 0.9929, 0.3908, 0.7494], ["O", 0.9118, 0.7945, 0.1435], ["O", 0.7783, 0.2579, 0.4322], ["O", 0.9538, 0.9879, 0.9035], ["O", 0.0967, 0.7818, 0.4139], ["Ba", 0.4558, 0.9635, 0.4112], ["Ba", 0.4456, 0.504, 0.795], ["O", 0.6715, 0.8829, 0.9497], ["O", 0.362, 0.8108, 0.9355], ["Ba", 0.6645, 0.3022, 0.7993], ["Ba", 0.1873, 0.9464, 0.3251], ["Ba", 0.1893, 0.6959, 0.9126], ["Ba", 0.2392, 0.4555, 0.0475], ["O", 0.3607, 0.0138, 0.7893], ["Ba", 0.8541, 0.8022, 0.8961], ["O", 0.8251, 0.7924, 0.6947], ["O", 0.2012, 0.6413, 0.1097], ["O", 0.9986, 0.9997, 0.3404], ["Ba", 0.9961, 0.2437, 0.8734], ["O", 0.5083, 0.1803, 0.4428], ["Ba", 0.1377, 0.4493, 0.4167], ["O", 0.0384, 0.2909, 0.4739], ["O", 0.0064, 0.6762, 0.8476], ["Ba", 0.153, 0.1765, 0.0897], ["O", 0.264, 0.5279, 0.8619], ["Ba", 0.3836, 0.8213, 0.7296], ["O", 0.0435, 0.0505, 0.6567], ["Ba", 0.4815, 0.2525, 0.0729], ["O", 0.5376, 0.7434, 0.1431], ["O", 0.7427, 0.6966, 0.3526], ["Ba", 0.0196, 0.6962, 0.6622], ["O", 0.503, 0.0755, 0.0], ["Ba", 0.985, 0.9669, 0.1067], ["Ba", 0.1581, 0.1847, 0.5692], ["O", 0.1831, 0.1483, 0.9031]]}, "structure_after_r2scan": {"lattice_angstrom": [[12.998, 0.5, 0.292], [0.5, 13.319, -0.648], [0.292, -0.648, 12.821]], "sites_fractional": [["Ba", 0.8219, 0.5422, 0.3834], ["Ba", 0.6385, 0.2171, 0.3115], ["Ba", 0.7758, 0.7035, 0.1495], ["O", 0.5281, 0.6618, 0.7931], ["Ba", 0.6741, 0.1074, 0.5675], ["Ba", 0.3328, 0.7175, 0.1328], ["O", 0.2723, 0.3213, 0.1784], ["O", 0.8071, 0.3382, 0.9483], ["Ba", 0.5515, 0.6647, 0.2836], ["Ba", 0.171, 0.4901, 0.7307], ["Ba", 0.2521, 0.7215, 0.4947], ["Ba", 0.3343, 0.0068, 0.9889], ["O", 0.4773, 0.1775, 0.6456], ["O", 0.1957, 0.0362, 0.1463], ["Ba", 0.9228, 0.1833, 0.3261], ["Ba", 0.8245, 0.9253, 0.3113], ["O", 0.288, 0.3083, 0.4732], ["Ba", 0.7799, 0.1757, 0.0344], ["O", 0.1513, 0.572, 0.549], ["O", 0.7742, 0.4464, 0.7156], ["O", 0.7579, 0.0767, 0.2155], ["Ba", 0.5828, 0.002, 0.8201], ["Ba", 0.0277, 0.9714, 0.5084], ["Ba", 0.5651, 0.7455, 0.9804], ["O", 0.9487, 0.2031, 0.1239], ["Ba", 0.3932, 0.0173, 0.5961], ["Ba", 0.6472, 0.4603, 0.059], ["O", 0.5708, 0.9447, 0.5176], ["O", 0.606, 0.8225, 0.202], ["Ba", 0.4378, 0.3402, 0.5678], ["O", 0.9859, 0.5092, 0.2857], ["Ba", 0.9072, 0.3971, 0.1335], ["Ba", 0.7147, 0.629, 0.7497], ["O", 0.1907, 0.8101, 0.68], ["Ba", 0.8869, 0.3155, 0.5992], ["O", 0.8303, 0.9672, 0.532], ["O", 0.2499, 0.0439, 0.4514], ["Ba", 0.3825, 0.2296, 0.8254], ["O", 0.7324, 0.5343, 0.2232], ["O", 0.0455, 0.3982, 0.9964], ["O", 0.3757, 0.7758, 0.3275], ["O", 0.35, 0.3907, 0.7328], ["Ba", 0.0181, 0.704, 0.2773], ["Ba", 0.1522, 0.985, 0.7888], ["O", 0.7501, 0.6292, 0.9485], ["O", 0.724, 0.1246, 0.765], ["Ba", 0.3028, 0.1796, 0.3158], ["Ba", 0.7316, 0.8196, 0.5415], ["Ba", 0.9105, 0.4895, 0.8678], ["O", 0.508, 0.3526, 0.9311], ["Ba", 0.8721, 0.9945, 0.7424], ["Ba", 0.6134, 0.9951, 0.1157], ["O", 0.6499, 0.2897, 0.1429], ["O", 0.0418, 0.3518, 0.7208], ["O", 0.9186, 0.8205, 0.1355], ["O", 0.7631, 0.2352, 0.4617], ["O", 0.9939, 0.9433, 0.9001], ["O", 0.1034, 0.8007, 0.4257], ["Ba", 0.4862, 0.9306, 0.3447], ["Ba", 0.4295, 0.516, 0.8665], ["O", 0.6767, 0.895, 0.942], ["O", 0.3551, 0.8148, 0.9728], ["Ba", 0.6763, 0.3118, 0.8086], ["Ba", 0.1958, 0.9292, 0.3026], ["Ba", 0.1286, 0.7246, 0.9532], ["Ba", 0.1935, 0.4797, 0.0711], ["O", 0.3862, 0.9655, 0.78], ["Ba", 0.8592, 0.8016, 0.9119], ["O", 0.8287, 0.791, 0.7052], ["O", 0.1554, 0.6646, 0.1361], ["O", 0.9977, 0.0017, 0.3201], ["Ba", 0.0234, 0.2401, 0.8583], ["O", 0.4856, 0.1069, 0.2698], ["Ba", 0.1401, 0.4317, 0.399], ["O", 0.0336, 0.2885, 0.4523], ["O", 0.0104, 0.645, 0.8257], ["Ba", 0.1465, 0.2139, 0.0886], ["O", 0.2485, 0.5743, 0.9103], ["Ba", 0.3648, 0.7783, 0.7777], ["O", 0.0319, 0.0916, 0.6869], ["Ba", 0.4648, 0.2646, 0.0932], ["O", 0.5038, 0.6082, 0.1073], ["O", 0.8065, 0.7247, 0.3651], ["Ba", 0.0248, 0.7161, 0.6508], ["O", 0.501, 0.097, 0.9827], ["Ba", 0.0015, 0.9896, 0.102], ["Ba", 0.1554, 0.2169, 0.5761], ["O", 0.2085, 0.1559, 0.8992]]}, "run_times": ["r²SCAN and HSE06 on the channel's crystal in our DFT code (8 atoms): 8 s on 16 vCPUs (Intel Xeon).", "melt and quench of the insulator on the channel with PET-MAD, 10 runs (262 atoms): 591 to 2,908 s each on 16 vCPUs (AMD EPYC, Intel Xeon).", "r²SCAN relaxation of the stack in our DFT code, 10 runs (358 atoms): 234 to 407 s each on 16 vCPUs (AMD EPYC, Intel Xeon).", "melt, quench and vibrations of the glass with PET-MAD, on its energy's gradient, 6 runs (88 atoms): 2,094 to 2,319 s each on 4 vCPUs (AMD EPYC).", "r²SCAN relaxation of the glass in our DFT code, 6 runs (88 atoms): 248 to 737 s each on 16 vCPUs (AMD EPYC).", "levels of the glass in our DFT code, once with HSE06 and twice with dielectric-dependent PBE0, 6 runs (88 atoms): 301 to 802 s each on 16 vCPUs (AMD EPYC, Intel Xeon)."]}